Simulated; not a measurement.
{"formula": "Sr5Ru2N7", "space_group": "P-1", "property": "band gap", "method": {"name": "HSE06, without phonons or spin–orbit coupling", "program": "dft", "known_error": "In our one test on a magnet of a 4d or 5d metal HSE06's gap was about 2 eV wider than the measured one, and in 44 magnetic insulators of 3d metals it missed by 0.7 eV on average."}, "notes": ["Whether the gap is direct is judged in the zone of the magnetic cell, which is twice as large as the crystal's primitive cell and folds its bands.", "An atomic sphere holds only a third to three quarters of a 4d or 5d ion's spin.", "The remaining notes are on the crystal's structure and ground state.", "r²SCAN can choose the wrong magnetic order, or give one to a crystal that really has none."], "caution": "Some of these results are doubtful; see the notes after them.", "structure": {"cell": {"a": 6.425, "b": 9.229, "c": 9.117, "alpha": 114.58, "beta": 98.93, "gamma": 90.34}, "sites": [["Sr", "2i", 0.1004, 0.2094, 0.0905], ["Sr", "2i", 0.202, 0.4144, 0.8509], ["Sr", "2i", 0.2293, 0.0044, 0.4204], ["Sr", "2i", 0.3595, 0.5901, 0.3339], ["Sr", "2i", 0.3893, 0.8501, 0.7667], ["Ru", "2i", 0.0834, 0.3446, 0.4747], ["Ru", "2i", 0.3838, 0.778, 0.0855], ["N", "2i", 0.0468, 0.5474, 0.6546], ["N", "2i", 0.084, 0.8141, 0.5244], ["N", "2i", 0.1442, 0.6725, 0.0994], ["N", "2i", 0.2673, 0.9481, 0.0485], ["N", "2i", 0.3407, 0.2898, 0.4137], ["N", "2i", 0.4471, 0.1514, 0.7121], ["N", "2i", 0.4712, 0.3486, 0.0774]], "relaxed_in": "r²SCAN", "starting_structure": "a guess, made by putting other elements into another crystal's structure, and relaxing or resizing it with learned potentials"}, "values": {"band_gap_eV": 1.38, "gap_type": "indirect", "least_direct_gap_eV": 1.43, "sizes_of_the_largest_moments_within_atomic_spheres_μB": {"Ru": 0.75, "N": 0.13}}, "ground_state": {"method": "r²SCAN", "program": "dft", "energy_above_hull_meV_per_atom": 0, "band_gap_eV": 0.49, "magnetic_order": "antiferromagnetic"}, "notes_on_the_results": {"notes": ["HSE06 can hold up moments and open a false gap in a compound of a 4d or 5d metal that is really a metal, as many ruthenates and molybdates are.", "The remaining notes are on the crystal's structure and ground state.", "The ground state leaves out spin–orbit coupling, which is strong on Ru, and can change or remove the moments, and with them the order and any gap."]}, "run_times": {"this_property": ["HSE06 single point with band energies (56 atoms, 6 k-points, bands at 10 k-points, spin-polarised): 3.2 min on 32 vCPUs (AMD EPYC)."]}}